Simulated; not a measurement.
{"formula": "Ca4Ta2O9", "space_group": "P2_1/c", "property": "electric field gradients and quadrupole couplings", "method": {"name": "r²SCAN", "program": "dft", "known_error": "In our tests on 74 crystals, 83 quadrupole couplings of various elements lay typically 10% from the measured ones, and within 25% four times in five, though small ones can be far off."}, "notes": ["The gradients are for atoms at rest. Vzz is the tensor's principal value of largest size. A coupling is the size of eQVzz/h, for the isotope's tabulated quadrupole moment Q (Stone, IAEA, INDC(NDS)-0833, 2021). A site's number counts its element's sites in the structure's order.", "Spin–orbit coupling is left out, which can move the gradients at and beside Ta. In our tests it moved some heavy elements' by next to nothing, and Bi's in Bi₂Se₃ by over half.", "The remaining notes are on the crystal's structure and ground state.", "In a wide-gap oxide of Ti, V, Nb, Ta, Mo or W, the gap in r²SCAN is typically 0 to 15% below the measured edge of absorption, by our tests."], "caution": "Some of these results are doubtful; see the notes after them.", "values": {"sites": {"Ca1": {"Vzz_1e21_V_per_m2": -1.14, "asymmetry": 0.36, "isotope": "43Ca", "quadrupole_coupling_size_MHz": 1.12, "highest_NQR_line_MHz": 0.238}, "Ca2": {"Vzz_1e21_V_per_m2": -2.09, "asymmetry": 0.43, "isotope": "43Ca", "quadrupole_coupling_size_MHz": 2.06, "highest_NQR_line_MHz": 0.433}, "Ca3": {"Vzz_1e21_V_per_m2": -2.44, "asymmetry": 0.44, "isotope": "43Ca", "quadrupole_coupling_size_MHz": 2.41, "highest_NQR_line_MHz": 0.506}, "Ca4": {"Vzz_1e21_V_per_m2": -2.42, "asymmetry": 0.36, "isotope": "43Ca", "quadrupole_coupling_size_MHz": 2.39, "highest_NQR_line_MHz": 0.506}, "Ca5": {"Vzz_1e21_V_per_m2": 2.51, "asymmetry": 0.9, "isotope": "43Ca", "quadrupole_coupling_size_MHz": 2.48, "highest_NQR_line_MHz": 0.485}, "Ta1": {"Vzz_1e21_V_per_m2": -8.12, "asymmetry": 0.55, "isotope": "181Ta", "quadrupole_coupling_size_MHz": 623, "highest_NQR_line_MHz": 129}, "Ta2": {"Vzz_1e21_V_per_m2": 11.3, "asymmetry": 0.74, "isotope": "181Ta", "quadrupole_coupling_size_MHz": 863, "highest_NQR_line_MHz": 174}, "O1": {"Vzz_1e21_V_per_m2": 2.14, "asymmetry": 0.47, "Vzz_axis": "at 24° to its shortest bond (to Ta)", "isotope": "17O", "quadrupole_coupling_size_MHz": 1.32, "highest_NQR_line_MHz": 0.381}, "O2": {"Vzz_1e21_V_per_m2": 0.81, "asymmetry": 0.21, "Vzz_axis": "at 76° to its shortest bond (to Ta)", "isotope": "17O", "quadrupole_coupling_size_MHz": 0.5, "highest_NQR_line_MHz": 0.149}, "O3": {"Vzz_1e21_V_per_m2": 1.21, "asymmetry": 0.79, "Vzz_axis": "at 88° to its shortest bond (to Ta)", "isotope": "17O", "quadrupole_coupling_size_MHz": 0.751, "highest_NQR_line_MHz": 0.206}, "O4": {"Vzz_1e21_V_per_m2": 1.45, "asymmetry": 0.26, "Vzz_axis": "at 85° to its shortest bond (to Ta)", "isotope": "17O", "quadrupole_coupling_size_MHz": 0.895, "highest_NQR_line_MHz": 0.265}, "O5": {"Vzz_1e21_V_per_m2": 2.34, "asymmetry": 0.17, "Vzz_axis": "at 20° to its shortest bond (to Ta)", "isotope": "17O", "quadrupole_coupling_size_MHz": 1.45, "highest_NQR_line_MHz": 0.433}, "O6": {"Vzz_1e21_V_per_m2": 1.71, "asymmetry": 0.22, "Vzz_axis": "at 88° to its shortest bond (to Ta)", "isotope": "17O", "quadrupole_coupling_size_MHz": 1.06, "highest_NQR_line_MHz": 0.314}, "O7": {"Vzz_1e21_V_per_m2": 1.68, "asymmetry": 0.74, "Vzz_axis": "at 81° to its shortest bond (to Ta)", "isotope": "17O", "quadrupole_coupling_size_MHz": 1.04, "highest_NQR_line_MHz": 0.288}, "O8": {"Vzz_1e21_V_per_m2": 1.16, "asymmetry": 0.71, "Vzz_axis": "at 73° to its shortest bond (to Ta)", "isotope": "17O", "quadrupole_coupling_size_MHz": 0.719, "highest_NQR_line_MHz": 0.199}, "O9": {"Vzz_1e21_V_per_m2": 2.03, "asymmetry": 0.81, "Vzz_axis": "towards a neighbouring Ta", "isotope": "17O", "quadrupole_coupling_size_MHz": 1.25, "highest_NQR_line_MHz": 0.342}}}, "structure": {"cell": {"a": 9.807, "b": 5.519, "c": 17.046, "beta": 124.04}, "sites": [["Ca", "2a", 0, 0, 0], ["Ca", "2d", 0.5, 0, 0.5], ["Ca", "4e", 0.0463, 0.0196, 0.395], ["Ca", "4e", 0.2855, 0.5033, 0.7709], ["Ca", "4e", 0.3773, 0.0183, 0.0715], ["Ta", "4e", 0.174, 0.5079, 0.3358], ["Ta", "4e", 0.3322, 0.5105, 0.1641], ["O", "4e", 0.0458, 0.699, 0.7498], ["O", "4e", 0.1226, 0.6154, 0.4238], ["O", "4e", 0.172, 0.1702, 0.5533], ["O", "4e", 0.1979, 0.7039, 0.6293], ["O", "4e", 0.2236, 0.0923, 0.735], ["O", "4e", 0.2638, 0.2103, 0.4038], ["O", "4e", 0.378, 0.6783, 0.3987], ["O", "4e", 0.4434, 0.6183, 0.1069], ["O", "4e", 0.48, 0.2089, 0.2176]], "relaxed_in": "r²SCAN", "starting_structure": "a calculated one from the Materials Project"}, "ground_state": {"method": "r²SCAN", "program": "dft", "energy_above_hull_meV_per_atom": 0, "magnetic_order": "none"}, "notes_on_the_results": {"notes": ["By Löwdin's projections, O1's p orbital along the axis of Vzz holds 1.65 electrons, and the two across it 1.70 each on average; O5's p orbital along the axis of Vzz holds 1.65 electrons, and the two across it 1.70 each on average; O9's p orbital along the axis of Vzz holds 1.65 electrons, and the two across it 1.70 each on average. These counts move charge from anions to cations, so they compare only between sites with like neighbours, and to about 0.03 electron. In our tests an imbalance of under 0.2 electron followed the gradient poorly.", "Where the asymmetry is near 1, Vzz's sign and axis say little."]}, "run_times": {"this_property": ["r²SCAN single point with electric field gradients (60 atoms, 60 k-points): 31 s on 16 vCPUs (AMD EPYC).", "r²SCAN single point (60 atoms, 60 k-points): 53 s on 16 vCPUs (AMD EPYC).", "Together these used 22 vCPU-minutes."]}}